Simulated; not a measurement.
{"material": "amorphous SiO₂/largely crystalline HfO₂ with an oxide layer of 75% Sr and 25% Nb", "family": "dipole layers between amorphous silica and largely crystalline hafnia", "design": {"dopant": "Nb", "codopant": "Sr", "share": 75}, "added_cations_1e14_per_cm2": {"Nb": 1.81, "Sr": 5.44}, "method": "Learned potentials made this structure. NEP89 quenched the two films, and PET-MAD relaxed them, and then, with every mass set to 25 u, melted the middle of the stack at 5000 K, held it at 3200 K for 4.5 ps, cooled it to 1400 K in 9 ps and then to 100 K, and relaxed it. r²SCAN at 500 eV (PAW, Γ point, dipole correction) then relaxed it for up to 12 steps, towards 0.12 eV/Å. Atoms tagged 0 stayed where the potentials put them, and those tagged 2 moved as one body. The undoped stacks' and crystalline oxides' values were calculated beforehand in the DFT code, with the same PAW files. A threshold shift is the vacuum step of a blank, which is the same stack with a layer of HfO₂, less this stack's.", "check_against_measurements": "This method missed its check: for six elements, differences between mean shifts were 0.32 V off, where 0.25 was allowed and predicting no change gives 0.44. That supports a large change's direction, and not its size. The other quantities are unchecked. No measured shift was compared for Nb. Measured with Sr alone, in other stacks: the most negative of five caps of unknown dose (Kirsch et al., Applied Physics Letters, 2008), whose shifts were 0.25 to 0.6 V in size (Sivasubramani et al., VLSI Symposium 2007).", "limits": "There is no silicon channel, gate metal or fixed charge, and the layer was put at the interface by hand. The potentials have no explicit long-range electrostatics. PET-MAD's energies favour large dipoles more than r²SCAN's do, so it probably exaggerates differences between layers. The slab's free faces can set its gap. The melt's height is fixed by an assumed volume for each oxide, which the added thickness mostly repeats.", "note": "This is one small glass. Its step scatters from glass to glass by 0.6 to 1.2 V, depending on the layer, so only the mean of many is a prediction. A state's shares are as the DFT code divides it among the atoms, and another division would give other shares.", "zero_of_the_shifts": "The blank only adds HfO₂ to HfO₂, which should shift nothing, yet its vacuum step lies 0.26 ± 0.05 V from that of the stack with no layer, for an unknown cause. So the zero of these shifts is unsure by about that much, and those from the blank were mostly more negative than the measured ones.", "threshold_shift_of_all_cells_V": {"mean": -0.974, "standard_error": 0.083, "cells": 128, "mean_from_the_stack_with_no_layer": -0.709}, "r2SCAN": {"vacuum_step_hafnia_less_silica_eV": -1.313, "slab_gap_eV": 3.728, "highest_filled_state_shares": {"O": 0.94, "Si": 0.04, "Hf": 0.0, "Sr": 0.01, "Nb": 0.0}, "lowest_empty_state_shares": {"O": 0.35, "Si": 0.0, "Hf": 0.13, "Sr": 0.02, "Nb": 0.49}, "threshold_shift_V": 0.023, "largest_force_left_eV_per_angstrom": 0.117, "dopants": {"Nb": {"effective_coordination_number": 4.53, "oxygen_bond_angstrom": 1.902, "share_of_its_oxygens_on_Si": 0.3, "share_of_its_oxygens_on_Hf": 0.5}, "Sr": {"effective_coordination_number": 5.32, "oxygen_bond_angstrom": 2.564, "share_of_its_oxygens_on_Si": 0.4, "share_of_its_oxygens_on_Hf": 0.73}}, "Si_O_Si_bridges": 42, "oxygens_on_one_Si": 12, "O_O_bonds": 0}, "structure_from_the_learned_potentials": {"cell_angstrom": [10.5, 10.5, 29.0], "elements": "O Si O Si O O O Si Si Si Si O O O O O O O Si O O O O O O O O Si Si O O O Si Si Si Si O O O O O Si O Si Si O O Si O O O Si Si Si O O Si O O O O O O O O O O Si Si O O Si O O O Hf Hf O O O O Hf Hf O O Hf O O O Hf Hf O Hf O O O O O O Hf Hf Hf O Hf Hf O O O O O O O O O Hf Hf Hf O O O O Hf Hf O O O Hf O O Hf O Hf Hf O Hf O O O O Hf O O O O O O Sr O O O O O O Sr O Sr Sr O Sr Nb Sr Nb O", "tags": "0001110010001000011100110010001011000011000011100001111111001111101111101221112211222212211111211122221112111111111222212222221111212121221222221111111111111111111", "positions_angstrom": [[5.39, 8.342, 5.755], [2.246, 3.444, 5.839], [2.34, 6.485, 7.823], [2.642, 9.443, 11.128], [8.934, 5.617, 10.248], [6.498, 9.036, 12.592], [1.194, 2.421, 5.122], [0.856, 8.887, 6.338], [7.837, 4.448, 10.013], [4.861, 2.137, 6.454], [2.404, 6.354, 6.194], [0.125, 1.775, 7.447], [9.84, 9.223, 10.076], [1.341, 10.381, 5.9], [5.27, 7.155, 8.071], [6.27, 3.005, 6.466], [5.158, 4.375, 8.314], [3.108, 3.121, 9.977], [2.333, 1.888, 10.784], [4.99, 6.875, 12.859], [3.773, 2.955, 5.547], [7.704, 4.504, 8.35], [10.004, 7.552, 12.15], [5.868, 7.101, 15.993], [3.962, 6.274, 5.825], [1.108, 8.76, 7.935], [2.46, 8.303, 9.982], [6.443, 4.4, 7.318], [5.823, 9.786, 6.369], [7.312, 9.922, 5.78], [7.582, 10.397, 10.523], [1.628, 7.661, 5.599], [5.398, 5.832, 16.865], [5.721, 3.9, 11.716], [0.986, 2.712, 8.427], [5.941, 8.342, 8.926], [6.418, 5.698, 6.326], [5.719, 9.681, 7.998], [3.088, 0.421, 10.646], [1.212, 9.558, 11.953], [4.353, 1.982, 8.005], [0.433, 1.247, 5.943], [5.031, 0.62, 5.895], [8.786, 10.09, 6.333], [10.21, 9.066, 11.632], [5.31, 8.243, 10.405], [3.765, 9.057, 12.265], [1.553, 7.498, 8.837], [9.752, 8.802, 6.07], [9.444, 0.815, 5.481], [1.853, 4.984, 5.504], [3.708, 5.778, 12.994], [10.458, 5.152, 10.074], [5.164, 8.272, 12.009], [9.141, 9.886, 12.542], [1.88, 2.172, 12.288], [7.568, 10.222, 12.147], [5.479, 2.788, 10.515], [0.121, 3.906, 9.074], [8.699, 10.322, 7.948], [7.559, 8.24, 9.078], [6.554, 5.05, 10.906], [2.35, 6.417, 12.437], [0.565, 6.569, 9.614], [1.117, 1.709, 9.714], [2.088, 3.343, 7.438], [8.332, 3.101, 10.674], [8.427, 9.588, 9.355], [4.538, 3.098, 9.189], [6.406, 3.548, 13.157], [7.329, 1.016, 13.036], [5.295, 6.881, 6.469], [0.579, 2.325, 17.965], [7.772, 0.638, 23.874], [7.444, 9.388, 22.061], [4.954, 9.298, 19.8], [2.062, 5.91, 16.064], [8.959, 7.658, 19.946], [10.213, 0.643, 23.823], [4.916, 9.395, 21.865], [7.248, 0.662, 16.112], [1.953, 7.924, 18.457], [1.082, 4.138, 22.35], [2.521, 4.137, 23.876], [4.963, 7.643, 23.823], [8.918, 5.888, 23.45], [6.202, 2.262, 18.22], [7.772, 4.138, 23.878], [2.195, 2.388, 22.062], [9.988, 2.538, 19.7], [7.392, 0.568, 18.087], [0.875, 9.603, 18.226], [7.227, 4.178, 18.473], [6.192, 0.529, 20.204], [2.522, 0.637, 23.876], [8.607, 9.287, 18.059], [6.3, 4.499, 16.463], [0.854, 0.774, 20.185], [7.444, 2.39, 22.063], [3.667, 5.888, 23.451], [3.668, 9.387, 23.45], [6.332, 4.14, 22.351], [8.746, 4.17, 19.927], [10.066, 5.852, 19.664], [7.467, 7.618, 18.601], [2.194, 9.388, 22.061], [8.508, 3.157, 15.131], [6.342, 7.858, 20.241], [6.025, 9.431, 18.064], [0.801, 4.207, 20.203], [2.675, 0.514, 16.62], [5.94, 3.955, 20.122], [4.883, 1.424, 14.773], [3.807, 5.54, 17.126], [4.936, 2.148, 19.76], [1.081, 0.638, 22.35], [8.918, 2.389, 23.451], [10.213, 4.144, 23.82], [10.167, 2.395, 21.866], [8.553, 5.903, 18.133], [7.773, 7.638, 23.875], [1.082, 7.638, 22.348], [8.918, 9.388, 23.45], [2.522, 7.637, 23.874], [10.166, 9.398, 21.864], [10.166, 5.897, 21.865], [2.177, 1.142, 18.412], [2.475, 7.911, 16.505], [8.845, 0.788, 19.607], [6.71, 1.985, 14.639], [2.194, 5.887, 22.061], [9.934, 9.544, 19.714], [6.332, 7.638, 22.35], [0.891, 4.155, 15.853], [6.331, 0.638, 22.349], [3.685, 0.339, 19.514], [7.445, 5.888, 22.064], [10.213, 7.643, 23.821], [0.902, 7.634, 20.205], [3.667, 2.387, 23.452], [4.917, 2.394, 21.867], [4.962, 4.142, 23.823], [4.963, 0.64, 23.822], [4.916, 5.897, 21.866], [8.688, 2.745, 17.785], [0.568, 4.736, 11.515], [4.834, 9.675, 15.897], [3.288, 2.812, 18.899], [5.99, 6.01, 18.412], [0.206, 1.467, 15.26], [9.586, 5.105, 13.587], [1.058, 6.153, 18.032], [4.252, 4.492, 12.165], [3.748, 5.322, 19.712], [3.667, 7.831, 19.356], [7.324, 5.503, 14.389], [2.794, 2.52, 14.54], [0.868, 6.866, 14.697], [0.829, 9.602, 15.692], [0.428, 6.16, 12.966], [9.766, 2.734, 12.434], [10.042, 2.862, 16.218], [3.348, 5.274, 14.513]]}, "structure_after_r2SCAN": {"cell_angstrom": [10.5, 10.5, 29.0], "elements": "O Si O Si O O O Si Si Si Si O O O O O O O Si O O O O O O O O Si Si O O O Si Si Si Si O O O O O Si O Si Si O O Si O O O Si Si Si O O Si O O O O O O O O O O Si Si O O Si O O O Hf Hf O O O O Hf Hf O O Hf O O O Hf Hf O Hf O O O O O O Hf Hf Hf O Hf Hf O O O O O O O O O Hf Hf Hf O O O O Hf Hf O O O Hf O O Hf O Hf Hf O Hf O O O O Hf O O O O O O Sr O O O O O O Sr O Sr Sr O Sr Nb Sr Nb O", "tags": "0001110010001000011100110010001011000011000011100001111111001111101111101221112211222212211111211122221112111111111222212222221111212121221222221111111111111111111", "positions_angstrom": [[5.39, 8.342, 5.755], [2.246, 3.444, 5.839], [2.34, 6.485, 7.823], [2.622, 9.44, 11.095], [8.999, 5.562, 10.308], [6.457, 9.205, 12.603], [1.194, 2.421, 5.122], [0.856, 8.887, 6.338], [7.924, 4.388, 9.984], [4.861, 2.137, 6.454], [2.404, 6.354, 6.194], [0.125, 1.775, 7.447], [9.822, 9.185, 10.074], [1.341, 10.381, 5.9], [5.27, 7.155, 8.071], [6.27, 3.005, 6.466], [5.158, 4.375, 8.314], [3.104, 3.09, 9.92], [2.365, 1.845, 10.715], [5.033, 6.948, 12.687], [3.773, 2.955, 5.547], [7.704, 4.504, 8.35], [9.951, 7.594, 12.243], [6.243, 6.712, 15.481], [3.962, 6.274, 5.825], [1.108, 8.76, 7.935], [2.475, 8.289, 9.968], [6.443, 4.4, 7.318], [5.823, 9.786, 6.369], [7.312, 9.922, 5.78], [7.563, 10.412, 10.472], [1.628, 7.661, 5.599], [5.789, 5.434, 16.34], [5.711, 3.896, 11.582], [0.986, 2.712, 8.427], [5.941, 8.342, 8.926], [6.418, 5.698, 6.326], [5.719, 9.681, 7.998], [3.095, 0.377, 10.533], [1.196, 9.549, 11.933], [4.353, 1.982, 8.005], [0.433, 1.247, 5.943], [5.031, 0.62, 5.895], [8.786, 10.09, 6.333], [10.172, 9.073, 11.637], [5.283, 8.366, 10.381], [3.74, 9.14, 12.282], [1.553, 7.498, 8.837], [9.752, 8.802, 6.07], [9.444, 0.815, 5.481], [1.853, 4.984, 5.504], [3.748, 5.829, 12.678], [10.529, 5.139, 10.079], [5.158, 8.412, 11.97], [9.127, 9.969, 12.493], [1.966, 2.098, 12.226], [7.566, 10.385, 12.105], [5.513, 2.747, 10.433], [0.121, 3.906, 9.074], [8.699, 10.322, 7.948], [7.555, 8.219, 9.081], [6.671, 5.018, 10.886], [2.39, 6.547, 12.257], [0.555, 6.587, 9.621], [1.096, 1.702, 9.708], [2.088, 3.343, 7.438], [8.394, 3.021, 10.596], [8.419, 9.579, 9.346], [4.538, 3.096, 9.158], [6.258, 3.614, 13.069], [7.394, 1.237, 12.881], [5.295, 6.881, 6.469], [1.004, 2.08, 17.553], [8.175, 0.356, 23.399], [7.846, 9.106, 21.585], [5.365, 8.991, 19.324], [2.396, 5.671, 15.746], [9.346, 7.378, 19.467], [10.615, 0.361, 23.348], [5.318, 9.112, 21.389], [7.513, 0.515, 15.734], [2.361, 7.706, 18.043], [1.484, 3.856, 21.874], [2.924, 3.854, 23.401], [5.365, 7.36, 23.347], [9.32, 5.606, 22.974], [6.598, 2.014, 17.776], [8.174, 3.856, 23.403], [2.597, 2.106, 21.586], [10.392, 2.252, 19.255], [7.769, 0.26, 17.663], [1.252, 9.353, 17.763], [7.655, 3.882, 18.09], [6.599, 0.235, 19.711], [2.925, 0.355, 23.4], [8.989, 9.004, 17.591], [6.621, 4.062, 15.888], [1.261, 0.491, 19.728], [7.847, 2.107, 21.587], [4.069, 5.605, 22.975], [4.07, 9.104, 22.974], [6.734, 3.857, 21.875], [9.136, 3.887, 19.515], [10.473, 5.582, 19.218], [7.869, 7.314, 18.111], [2.597, 9.106, 21.586], [8.947, 2.879, 14.724], [6.741, 7.535, 19.746], [6.422, 9.104, 17.583], [1.204, 3.928, 19.741], [3.046, 0.236, 16.186], [6.332, 3.676, 19.68], [5.125, 1.355, 14.623], [4.204, 5.168, 16.66], [5.328, 1.858, 19.291], [1.483, 0.356, 21.875], [9.32, 2.106, 22.976], [10.615, 3.861, 23.344], [10.569, 2.113, 21.39], [8.983, 5.597, 17.69], [8.175, 7.356, 23.4], [1.484, 7.356, 21.872], [9.32, 9.106, 22.975], [2.924, 7.354, 23.398], [10.568, 9.115, 21.388], [10.568, 5.615, 21.389], [2.562, 0.854, 17.976], [2.904, 7.642, 16.122], [9.248, 0.502, 19.161], [6.84, 2.177, 14.626], [2.597, 5.604, 21.586], [10.318, 9.258, 19.245], [6.734, 7.356, 21.874], [1.225, 3.939, 15.458], [6.734, 0.355, 21.874], [4.1, 0.032, 19.019], [7.847, 5.605, 21.588], [10.616, 7.361, 23.345], [1.274, 7.402, 19.754], [4.069, 2.105, 22.976], [5.319, 2.112, 21.392], [5.364, 3.86, 23.347], [5.365, 0.357, 23.346], [5.318, 5.614, 21.39], [9.088, 2.459, 17.388], [0.726, 4.708, 11.467], [5.232, 9.587, 15.434], [3.689, 2.523, 18.439], [6.425, 5.64, 17.864], [0.606, 1.211, 14.91], [9.636, 5.078, 13.424], [1.503, 5.894, 17.681], [4.273, 4.654, 11.715], [4.126, 5.026, 19.232], [4.064, 7.533, 18.938], [7.365, 5.768, 13.553], [3.034, 2.337, 14.361], [1.023, 6.706, 14.587], [1.275, 9.341, 15.192], [0.48, 6.136, 12.875], [9.886, 2.56, 12.326], [10.407, 2.606, 15.834], [3.506, 5.14, 14.12]]}, "run_times": ["melt and quench of 2 cells with the learned potential PET-MAD, 64 runs (163 atoms): 3,030 to 8,620 s each on 4 vCPUs (AMD EPYC, Intel Xeon).", "r²SCAN relaxation, 128 runs (163 atoms): 146 to 1,236 s each on 16 vCPUs (AMD EPYC, Intel Xeon).", "HSE06 single point, 4 runs (163 atoms): 432 to 804 s each on 16 vCPUs (AMD EPYC)."]}